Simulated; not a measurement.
{"material": "ScSi on AlGaAs₂(001)", "family": "semiconductors under one contact", "design": {"semiconductor": "AlGaAs2", "face": "(001)", "contact": "ScSi"}, "name": "ScSi on AlGaAs₂(001)", "semiconductor": "AlGaAs2", "semiconductor_face": "(001)", "contact": "ScSi", "contact_structure": "CrB type", "contact_space_group": "Cmcm", "spin": "none, so any magnetic order is left out", "terminating_element": null, "segregated_element": null, "method": "Periodic cells of alternating semiconductor and contact, each with two interfaces and its own orientation of the contact, which takes the strain. The learned potential PET-MAD chose each cell's endings and arrangement. Our DFT code then relaxed all but the semiconductor's middle in r²SCAN (PAW, 480 eV). A barrier joins r²SCAN's Fermi level to the bulk's HSE06 band edges through the electrostatic potential in that middle, with spin–orbit coupling in the valence edge. It and the interface energy are means of the cell's two interfaces. The interface energy is against the bulk semiconductor and the strained contact, whose strain energy is the learned potential's, at the chemical potentials given, which are in the middle of any range that is left free, and against the pure element for any added atoms. That with no reservoir has each cell at the potentials that favour it least, of those that the two crystals allow with the difference between the two mixed elements held as given. A relaxation has settled once its forces are under 0.12 eV/Å and the next step promises under 0.03 eV, or once they are under 0.35 eV/Å and two steps have gained under 0.03 eV.", "check_against_measurements": {"summary": "The calculated electron barriers were compared with 84 published values, for cleanly laid metals and a few silicides on 16 semiconductors, and their difference between two semiconductors under one contact was 0.42 eV off (root mean square), or 0.38 eV without two partly finished cases. Diamond, SiC, GaN and ZnO were then set aside, as their barriers had been 0.6 to 1.2 eV off in separate checks of changing the contact, and on the other eleven it was 0.30 eV off, against 0.58 eV for predicting none, with barriers that were 0.16 eV too low on average, and nearly 0.4 eV on ZnS, ZnTe and CdTe. The difference between two contacts on one III–V crystal was worse than predicting none, and so was that between two nitrides or other such compounds on Si or Ge. On Ge, counting a later comparison, six of the seven contacts that were calculated under 0.35 eV measure 0.49 to 0.60. The ordered alloys, InAs, GaSb, AlSb, AlP, BP, BAs, BeTe, CdSe, the polar faces of CdS, compound contacts on any of these but Si and Ge, hole barriers, interface energies and the effect of changing the face are unchecked.", "properties": {"electron barrier": {"bar": "missed, with an error in a change of 0.42 eV, against a bar of 0.40 and 1.50 for predicting no change, once two partly finished cases are counted", "least_change_taken_as_resolved": "0.45 eV"}}, "failed": {"a barrier's change between two contacts on one III–V crystal": "an error in a change of 0.22 eV, against a bar of 0.40 and 0.17 for predicting no change", "a barrier's change between two nitrides or other such compounds on Si or Ge": "an error in a change of 0.36 eV, against a bar of 0.40 and 0.26 for predicting no change"}}, "notes": ["arsenic's chemical potential is against its layers as r²SCAN relaxed them, which lie much further apart than in grey arsenic", "every interface is clean and at 0 K; the search lets the outer 3 to 4 Å of each crystal mix, which for a reactive metal can take up most or all of the contact, as that may be only 11 Å thick", "the search is short and can miss the lowest arrangement, and the barriers have no image lowering or band bending", "the k-mesh is shifted to leave out the zone's centre, so states at a band's very edge aren't sampled; a negative barrier means that the Fermi level lies in the band, and its size is rough", "VASP supplied the band edges' small steps from the k-mesh to the true extrema, and the spin–orbit shift", "the two mixed elements' chemical potentials differ as the energies of formation of AlAs and GaAs do, or as nearly as the contact allows", "AlGaAs₂ is an ordered crystal, which stands for the alloy with equal parts", "a parent compound's calculated gap is 0.2 to 0.4 eV too narrow, so this crystal's is probably narrower than the real alloy's"], "caution": "Some of these results are doubtful; see the notes after them.", "electron_barrier_eV": 0.58, "hole_barrier_eV": 1.16, "hse06_band_gap_eV": 1.74, "interface_energy_J_per_m2": 0.23, "interface_energy_with_no_reservoir_J_per_m2": 1.3, "values_are": "means over the cells", "cells_without_a_result": 0, "barrier_standard_error_eV": 0.14, "barrier_standard_error_is": "from the difference between a cell's two interfaces", "chemical_potentials_against_the_elements_eV": {"Al": -0.79, "Ga": -0.45, "As": -0.45, "Sc": -0.89, "Si": -0.89}, "cells": [{"contact_face": "(021)", "contact_strains_percent": [0.6, -2.2], "area_angstrom2": 96.7, "formula": "Al24As55Ga24Sc42Si32", "electron_barrier_eV": 0.57, "hole_barrier_eV": 1.17, "interface_energy_J_per_m2": 0.12, "rough_electron_barriers_at_the_semiconductors_upper_and_lower_faces_from_the_field_in_its_middle_eV": [0.36, 0.78], "k_mesh": [4, 2, 1], "largest_force_eV_per_angstrom": 0.031, "relaxation_settled": true, "thickest_mixed_layer_angstrom": 0.5, "contact_atoms": 74, "contact_atoms_over_3.6_angstrom_from_the_semiconductors": 50, "structure_from_the_learned_potential": {"lattice_angstrom": [[8.029, 0.0, 0.0], [0.0, 12.044, 0.0], [-0.017, -3.592, 38.414]], "species": ["Sc", "Sc", "Sc", "Sc", "Sc", "Sc", "Sc", "Sc", "Si", "Si", "Si", "Si", "Si", "Si", "Si", "Si", "Sc", "Sc", "Sc", "Sc", "Sc", "Sc", "Sc", "Sc", "As", "As", "As", "As", "As", "As", "As", "Al", "Al", "Al", "Al", "Al", "Al", "As", "As", "As", "As", "As", "As", "Ga", "Ga", "Ga", "Ga", "Ga", "Ga", "As", "As", "As", "As", "As", "As", "Al", "Al", "Al", "Al", "Al", "Al", "As", "As", "As", "As", "As", "As", "Ga", "Ga", "Ga", "Ga", "Ga", "Ga", "As", "As", "As", "As", "As", "As", "Al", "Al", "Al", "Al", "Al", "Al", "As", "As", "As", "As", "As", "As", "Ga", "Ga", "Ga", "Ga", "Ga", "Ga", "As", "As", "As", "As", "As", "As", "Al", "Al", "Al", "Al", "Al", "Al", "As", "As", "As", "As", "As", "As", "Ga", "Ga", "Ga", "Ga", "Ga", "Ga", "Sc", "Sc", "As", "As", "As", "As", "As", "As", "Sc", "Sc", "Sc", "Sc", "Sc", "Sc", "Sc", "Sc", "Si", "Si", "Si", "Si", "Si", "Si", "Si", "Si", "Sc", "Sc", "Sc", "Sc", "Sc", "Sc", "Sc", "Sc", "Si", "Si", "Si", "Si", "Si", "Si", "Si", "Si", "Sc", "Sc", "Sc", "Sc", "Sc", "Sc", "Sc", "Sc", "Si", "Si", "Si", "Si", "Si", "Si", "Si", "Si"], "cartesian_positions_angstrom": [[6.066, 7.544, -16.29], [1.976, 7.545, -16.289], [4.021, 1.543, -16.3], [0.006, 1.538, -16.296], [6.036, 4.258, -16.151], [2.004, 4.258, -16.151], [4.02, 10.308, -16.145], [0.006, 10.29, -16.119], [2.015, 11.846, -15.068], [6.023, 11.846, -15.068], [4.019, 5.771, -15.0], [0.005, 5.81, -14.941], [4.022, 8.143, -14.54], [0.006, 8.158, -14.413], [6.027, 2.09, -14.394], [2.015, 2.09, -14.394], [4.022, 3.625, -13.281], [0.008, 3.631, -13.28], [6.006, 9.678, -13.267], [2.033, 9.679, -13.266], [0.004, 0.342, -13.213], [4.019, 0.343, -13.201], [5.985, 6.378, -13.146], [2.055, 6.381, -13.145], [4.018, 8.106, -12.175], [2.009, 4.136, -11.5], [6.03, 4.135, -11.5], [6.031, 11.916, -11.453], [2.003, 11.914, -11.453], [1.224, 8.052, -11.127], [6.801, 8.054, -11.125], [6.024, 2.013, -10.108], [2.003, 2.014, -10.108], [1.939, 5.984, -9.858], [6.09, 5.982, -9.859], [6.093, 10.084, -9.831], [1.943, 10.08, -9.832], [8.029, 2.017, -8.625], [4.014, 2.015, -8.647], [4.015, 6.062, -8.552], [4.017, 9.998, -8.532], [-0.0, 5.964, -8.398], [0.004, 10.101, -8.374], [4.016, 0.019, -7.156], [4.015, 4.007, -7.158], [4.017, 8.026, -7.075], [0.0, 3.946, -7.066], [0.002, 0.084, -7.062], [0.002, 8.029, -7.048], [6.003, 0.02, -5.68], [6.003, 3.998, -5.682], [6.018, 8.027, -5.652], [2.03, 0.02, -5.681], [2.029, 3.998, -5.682], [2.017, 8.027, -5.652], [6.022, 10.037, -4.256], [6.022, 2.007, -4.256], [6.022, 6.022, -4.256], [2.007, 10.037, -4.256], [2.007, 2.007, -4.256], [2.007, 6.022, -4.256], [0.0, 10.037, -2.844], [0.0, 2.007, -2.844], [0.0, 6.022, -2.844], [4.015, 10.037, -2.844], [4.015, 2.007, -2.844], [4.015, 6.022, -2.844], [0.0, 0.0, -1.422], [8.029, 4.015, -1.422], [8.029, 8.029, -1.422], [4.015, 12.044, -1.422], [4.015, 4.015, -1.422], [4.015, 8.029, -1.422], [6.022, 0.0, 0.0], [6.022, 4.015, 0.0], [6.022, 8.029, 0.0], [2.007, 0.0, 0.0], [2.007, 4.015, 0.0], [2.007, 8.029, 0.0], [6.022, 10.037, 1.411], [6.022, 2.007, 1.411], [6.022, 6.022, 1.411], [2.007, 10.037, 1.411], [2.007, 2.007, 1.411], [2.007, 6.022, 1.411], [0.0, 10.037, 2.822], [0.0, 2.007, 2.822], [0.0, 6.022, 2.822], [4.015, 10.037, 2.822], [4.015, 2.007, 2.822], [4.015, 6.022, 2.822], [0.0, 0.0, 4.245], [8.029, 4.015, 4.245], [8.029, 8.029, 4.245], [4.015, 12.044, 4.245], [4.015, 4.015, 4.245], [4.015, 8.029, 4.245], [6.023, 0.017, 5.71], [6.023, 3.986, 5.709], [6.021, 8.028, 5.66], [2.007, 0.017, 5.71], [2.008, 3.986, 5.709], [2.009, 8.028, 5.66], [2.006, 6.023, 7.047], [6.012, 6.023, 7.047], [2.006, 10.029, 7.053], [6.019, 10.029, 7.054], [2.007, 2.002, 7.143], [6.021, 2.002, 7.143], [8.024, 6.079, 8.416], [4.009, 6.059, 8.431], [4.012, 9.964, 8.436], [8.027, 9.97, 8.434], [4.014, 1.989, 8.729], [8.028, 1.998, 8.736], [4.02, 8.007, 9.933], [8.034, 8.015, 9.935], [8.022, 4.276, 10.007], [8.023, 11.785, 10.021], [4.008, 11.778, 10.024], [4.007, 4.262, 10.041], [5.994, 2.041, 10.989], [2.026, 2.042, 10.995], [6.027, 8.012, 11.266], [2.013, 8.012, 11.266], [6.032, 4.601, 11.495], [1.981, 4.602, 11.495], [6.018, 11.535, 11.508], [1.995, 11.534, 11.509], [4.003, 3.629, 13.206], [8.017, 3.628, 13.218], [4.006, 0.42, 13.267], [8.02, 0.418, 13.272], [6.01, 9.637, 13.331], [1.996, 9.637, 13.331], [6.014, 6.443, 13.431], [1.999, 6.444, 13.431], [1.999, 1.921, 14.345], [6.011, 1.921, 14.347], [8.019, 7.938, 14.516], [4.004, 7.939, 14.516], [4.003, 10.303, 15.049], [8.017, 10.302, 15.05], [1.997, 4.198, 15.096], [6.008, 4.198, 15.097], [1.997, 11.823, 16.182], [6.011, 11.822, 16.182], [8.019, 5.747, 16.187], [4.004, 5.749, 16.188], [4.003, 2.459, 16.31], [8.018, 2.459, 16.311], [1.996, 8.522, 16.384], [6.01, 8.522, 16.384], [4.003, 10.06, 17.475], [8.018, 10.059, 17.476], [6.009, 3.997, 17.472], [1.999, 3.997, 17.472], [4.004, 0.339, 18.03], [8.019, 0.338, 18.027], [6.012, 6.332, 18.029], [1.996, 6.332, 18.028], [4.005, 7.874, 19.156], [8.019, 7.873, 19.158], [6.013, 1.857, 19.172], [1.996, 1.856, 19.172], [4.003, 4.583, 19.312], [8.018, 4.576, 19.3], [6.009, 10.621, 19.292], [1.997, 10.621, 19.292], [4.004, 0.104, 20.434], [8.018, 0.096, 20.432], [6.013, 6.115, 20.432], [1.994, 6.116, 20.432], [4.004, 2.431, 21.007], [8.019, 2.412, 21.005], [6.013, 8.45, 20.969], [1.996, 8.45, 20.969]]}, "structure_relaxed_in_r2scan": {"lattice_angstrom": [[8.029, 0.0, 0.0], [0.0, 12.044, 0.0], [-0.01, -3.512, 38.442]], "species": ["Sc", "Sc", "Sc", "Sc", "Sc", "Sc", "Sc", "Sc", "Si", "Si", "Si", "Si", "Si", "Si", "Si", "Si", "Sc", "Sc", "Sc", "Sc", "Sc", "Sc", "Sc", "Sc", "As", "As", "As", "As", "As", "As", "As", "Al", "Al", "Al", "Al", "Al", "Al", "As", "As", "As", "As", "As", "As", "Ga", "Ga", "Ga", "Ga", "Ga", "Ga", "As", "As", "As", "As", "As", "As", "Al", "Al", "Al", "Al", "Al", "Al", "As", "As", "As", "As", "As", "As", "Ga", "Ga", "Ga", "Ga", "Ga", "Ga", "As", "As", "As", "As", "As", "As", "Al", "Al", "Al", "Al", "Al", "Al", "As", "As", "As", "As", "As", "As", "Ga", "Ga", "Ga", "Ga", "Ga", "Ga", "As", "As", "As", "As", "As", "As", "Al", "Al", "Al", "Al", "Al", "Al", "As", "As", "As", "As", "As", "As", "Ga", "Ga", "Ga", "Ga", "Ga", "Ga", "Sc", "Sc", "As", "As", "As", "As", "As", "As", "Sc", "Sc", "Sc", "Sc", "Sc", "Sc", "Sc", "Sc", "Si", "Si", "Si", "Si", "Si", "Si", "Si", "Si", "Sc", "Sc", "Sc", "Sc", "Sc", "Sc", "Sc", "Sc", "Si", "Si", "Si", "Si", "Si", "Si", "Si", "Si", "Sc", "Sc", "Sc", "Sc", "Sc", "Sc", "Sc", "Sc", "Si", "Si", "Si", "Si", "Si", "Si", "Si", "Si"], "cartesian_positions_angstrom": [[6.063, 7.525, -16.298], [1.972, 7.525, -16.298], [4.017, 1.52, -16.312], [0.002, 1.514, -16.315], [6.034, 4.254, -16.191], [2.0, 4.254, -16.191], [4.017, 10.307, -16.176], [0.002, 10.292, -16.165], [2.005, 11.824, -15.078], [6.03, 11.825, -15.078], [4.017, 5.759, -15.011], [0.002, 5.803, -14.946], [4.017, 8.152, -14.556], [0.002, 8.151, -14.429], [6.027, 2.103, -14.428], [2.007, 2.103, -14.428], [4.017, 3.617, -13.306], [0.002, 3.628, -13.305], [5.993, 9.663, -13.265], [2.041, 9.663, -13.265], [0.002, 0.358, -13.242], [4.017, 0.335, -13.229], [5.969, 6.383, -13.166], [2.065, 6.383, -13.166], [4.017, 8.056, -12.165], [2.012, 4.108, -11.476], [6.022, 4.108, -11.476], [6.029, 11.943, -11.425], [2.005, 11.943, -11.425], [1.236, 8.049, -11.111], [6.796, 8.049, -11.111], [6.022, 2.02, -10.076], [2.009, 2.02, -10.076], [1.951, 5.98, -9.876], [6.081, 5.98, -9.876], [6.082, 10.076, -9.849], [1.95, 10.076, -9.849], [8.03, 2.016, -8.602], [4.016, 2.012, -8.614], [4.016, 6.055, -8.538], [4.016, 10.004, -8.523], [0.001, 5.964, -8.406], [0.001, 10.1, -8.385], [4.015, 0.016, -7.146], [4.015, 4.006, -7.147], [4.016, 8.026, -7.078], [0.001, 3.947, -7.066], [0.001, 0.081, -7.063], [0.001, 8.027, -7.064], [6.004, 0.016, -5.674], [6.004, 4.002, -5.675], [6.018, 8.028, -5.656], [2.027, 0.016, -5.674], [2.026, 4.002, -5.675], [2.012, 8.028, -5.656], [6.022, 10.037, -4.256], [6.022, 2.007, -4.256], [6.022, 6.022, -4.256], [2.007, 10.037, -4.256], [2.007, 2.007, -4.256], [2.007, 6.022, -4.256], [0.0, 10.037, -2.844], [0.0, 2.007, -2.844], [0.0, 6.022, -2.844], [4.015, 10.037, -2.844], [4.015, 2.007, -2.844], [4.015, 6.022, -2.844], [0.0, 0.0, -1.422], [8.029, 4.015, -1.422], [8.029, 8.029, -1.422], [4.015, 12.044, -1.422], [4.015, 4.015, -1.422], [4.015, 8.029, -1.422], [6.022, 0.0, 0.0], [6.022, 4.015, 0.0], [6.022, 8.029, 0.0], [2.007, 0.0, 0.0], [2.007, 4.015, 0.0], [2.007, 8.029, 0.0], [6.022, 10.037, 1.411], [6.022, 2.007, 1.411], [6.022, 6.022, 1.411], [2.007, 10.037, 1.411], [2.007, 2.007, 1.411], [2.007, 6.022, 1.411], [0.0, 10.037, 2.822], [0.0, 2.007, 2.822], [0.0, 6.022, 2.822], [4.015, 10.037, 2.822], [4.015, 2.007, 2.822], [4.015, 6.022, 2.822], [0.0, 0.0, 4.245], [8.029, 4.015, 4.245], [8.029, 8.029, 4.245], [4.015, 12.044, 4.245], [4.015, 4.015, 4.245], [4.015, 8.029, 4.245], [6.022, -0.004, 5.674], [6.022, 3.985, 5.679], [6.021, 8.01, 5.668], [2.007, -0.004, 5.674], [2.007, 3.985, 5.679], [2.007, 8.01, 5.668], [2.007, 5.989, 7.083], [6.018, 5.989, 7.083], [2.006, 10.03, 7.071], [6.02, 10.03, 7.071], [2.008, 1.984, 7.103], [6.021, 1.984, 7.103], [8.027, 5.994, 8.463], [4.012, 5.99, 8.468], [4.012, 9.989, 8.455], [8.027, 9.991, 8.454], [4.014, 1.978, 8.63], [8.029, 1.98, 8.632], [4.013, 7.99, 9.914], [8.028, 7.991, 9.914], [8.024, 4.159, 10.077], [8.025, 11.856, 10.016], [4.01, 11.857, 10.014], [4.01, 4.153, 10.086], [6.012, 2.067, 11.015], [2.005, 2.067, 11.015], [6.02, 8.012, 11.217], [2.005, 8.012, 11.217], [6.022, 4.67, 11.538], [1.996, 4.67, 11.538], [6.017, 11.508, 11.485], [2.003, 11.508, 11.485], [4.008, 3.64, 13.148], [8.023, 3.639, 13.153], [4.009, 0.409, 13.22], [8.023, 0.41, 13.217], [6.014, 9.597, 13.294], [2.002, 9.597, 13.294], [6.013, 6.488, 13.428], [2.004, 6.488, 13.428], [2.001, 1.929, 14.308], [6.016, 1.929, 14.308], [8.023, 7.976, 14.48], [4.008, 7.979, 14.484], [4.008, 10.345, 15.015], [8.023, 10.344, 15.011], [2.001, 4.218, 15.065], [6.014, 4.218, 15.065], [1.998, 11.838, 16.186], [6.017, 11.838, 16.186], [8.022, 5.766, 16.184], [4.008, 5.764, 16.187], [4.008, 2.483, 16.264], [8.022, 2.487, 16.268], [2.001, 8.561, 16.354], [6.015, 8.561, 16.354], [4.008, 10.078, 17.48], [8.022, 10.085, 17.474], [6.014, 4.011, 17.468], [2.001, 4.011, 17.468], [4.007, 0.372, 18.02], [8.022, 0.37, 18.018], [6.017, 6.359, 18.006], [1.998, 6.359, 18.006], [4.007, 7.895, 19.146], [8.022, 7.897, 19.146], [6.014, 1.879, 19.176], [2.001, 1.879, 19.176], [4.007, 4.649, 19.302], [8.022, 4.633, 19.28], [6.012, 10.679, 19.274], [2.002, 10.679, 19.274], [4.007, 0.155, 20.44], [8.022, 0.144, 20.438], [6.018, 6.169, 20.432], [1.997, 6.169, 20.432], [4.007, 2.498, 20.999], [8.022, 2.476, 20.989], [6.015, 8.51, 20.957], [1.999, 8.51, 20.957]]}}, {"contact_face": "(110)", "contact_strains_percent": [1.0, -2.0], "area_angstrom2": 96.7, "formula": "Al24As55Ga24Sc42Si30", "electron_barrier_eV": 0.59, "hole_barrier_eV": 1.15, "interface_energy_J_per_m2": 0.35, "rough_electron_barriers_at_the_semiconductors_upper_and_lower_faces_from_the_field_in_its_middle_eV": [0.77, 0.41], "k_mesh": [4, 4, 1], "largest_force_eV_per_angstrom": 0.075, "relaxation_settled": true, "thickest_mixed_layer_angstrom": 2.4, "contact_atoms": 72, "contact_atoms_over_3.6_angstrom_from_the_semiconductors": 46, "structure_from_the_learned_potential": {"lattice_angstrom": [[4.015, 8.029, 0.0], [-8.029, 8.029, 0.0], [0.65, -3.748, 38.162]], "species": ["Si", "Si", "Si", "Si", "Si", "Si", "Si", "Si", "Si", "Si", "Sc", "Sc", "Sc", "Sc", "Sc", "Sc", "Sc", "Sc", "Sc", "Sc", "As", "As", "As", "As", "As", "As", "Sc", "As", "Al", "Al", "Al", "Al", "Al", "Al", "As", "As", "As", "As", "As", "As", "Ga", "Ga", "Ga", "Ga", "Ga", "Ga", "As", "As", "As", "As", "As", "As", "Al", "Al", "Al", "Al", "Al", "Al", "As", "As", "As", "As", "As", "As", "Ga", "Ga", "Ga", "Ga", "Ga", "Ga", "As", "As", "As", "As", "As", "As", "Al", "Al", "Al", "Al", "Al", "Al", "As", "As", "As", "As", "As", "As", "Ga", "Ga", "Ga", "Ga", "Ga", "Ga", "As", "As", "As", "As", "As", "As", "Al", "Al", "Al", "Al", "Al", "Al", "As", "As", "As", "As", "As", "As", "Ga", "Ga", "Ga", "Ga", "Ga", "As", "Sc", "Sc", "As", "As", "As", "As", "As", "Sc", "Sc", "Sc", "Sc", "Ga", "Sc", "Sc", "Sc", "Sc", "Sc", "Si", "Si", "Si", "Si", "Si", "Si", "Si", "Si", "Si", "Si", "Sc", "Sc", "Sc", "Sc", "Sc", "Sc", "Sc", "Sc", "Sc", "Sc", "Si", "Si", "Si", "Si", "Si", "Si", "Si", "Si", "Si", "Si", "Sc", "Sc", "Sc", "Sc", "Sc", "Sc", "Sc", "Sc", "Sc", "Sc"], "cartesian_positions_angstrom": [[-5.788, 6.041, -15.748], [0.595, 9.282, -15.708], [-5.06, 12.426, -15.698], [-2.592, 7.623, -15.693], [-0.134, 2.848, -15.585], [-4.065, 14.569, -15.211], [-4.846, 8.167, -15.096], [-1.646, 9.753, -15.061], [0.759, 5.001, -15.039], [-2.467, 3.348, -14.996], [-2.861, 12.041, -14.238], [2.774, 8.828, -14.202], [-0.333, 7.296, -14.116], [-3.67, 5.632, -13.994], [-5.94, 10.486, -13.843], [-6.468, 7.186, -13.169], [2.553, 5.78, -13.072], [-3.164, 8.795, -12.991], [-0.757, 4.097, -12.922], [-0.115, 10.499, -12.872], [-1.898, 6.647, -12.136], [-1.773, 12.879, -11.983], [1.203, 7.941, -11.847], [-0.315, 0.447, -11.747], [-5.271, 8.678, -11.349], [1.569, 3.976, -11.343], [-3.817, 11.286, -11.156], [-2.585, 3.626, -11.102], [-1.74, 9.626, -10.193], [-5.898, 6.444, -10.099], [1.803, 6.11, -10.043], [2.134, 9.685, -9.987], [-2.08, 5.685, -9.931], [-6.095, 10.176, -9.643], [-4.024, 14.142, -8.752], [-3.834, 10.204, -8.556], [0.066, 9.834, -8.526], [-0.086, 5.976, -8.509], [-4.045, 6.072, -8.548], [-0.065, 1.987, -8.36], [-0.021, 11.984, -7.178], [-3.947, 12.188, -7.134], [-4.002, 8.083, -7.13], [-4.023, 15.999, -7.067], [-0.05, 7.959, -7.027], [-0.001, 4.022, -7.015], [-1.977, 12.065, -5.69], [-6.009, 8.027, -5.693], [2.059, 4.031, -5.694], [1.995, 7.997, -5.663], [-2.047, 4.016, -5.685], [-2.046, 8.029, -5.651], [-2.007, 10.037, -4.256], [-6.022, 6.022, -4.256], [-6.022, 10.037, -4.256], [2.007, 6.022, -4.256], [2.007, 10.037, -4.256], [-2.007, 6.022, -4.256], [0.0, 10.037, -2.844], [-4.015, 6.022, -2.844], [-4.015, 10.037, -2.844], [-4.015, 14.051, -2.844], [0.0, 2.007, -2.844], [0.0, 6.022, -2.844], [0.0, 12.044, -1.422], [-4.015, 8.029, -1.422], [-4.015, 12.044, -1.422], [0.0, 0.0, -1.422], [0.0, 4.015, -1.422], [0.0, 8.029, -1.422], [-2.007, 12.044, 0.0], [-6.022, 8.029, 0.0], [2.007, 4.015, 0.0], [2.007, 8.029, 0.0], [-2.007, 4.015, 0.0], [-2.007, 8.029, 0.0], [-2.007, 10.037, 1.411], [-6.022, 6.022, 1.411], [-6.022, 10.037, 1.411], [2.007, 6.022, 1.411], [2.007, 10.037, 1.411], [-2.007, 6.022, 1.411], [0.0, 10.037, 2.822], [-4.015, 6.022, 2.822], [-4.015, 10.037, 2.822], [-4.015, 14.051, 2.822], [0.0, 2.007, 2.822], [0.0, 6.022, 2.822], [0.0, 12.044, 4.245], [-4.015, 8.029, 4.245], [-4.015, 12.044, 4.245], [0.0, 0.0, 4.245], [0.0, 4.015, 4.245], [0.0, 8.029, 4.245], [-1.997, 12.093, 5.679], [-6.002, 8.003, 5.659], [1.992, 4.011, 5.709], [1.983, 7.995, 5.654], [-1.998, 4.044, 5.703], [-2.006, 7.98, 5.666], [-2.029, 10.029, 6.966], [1.971, 10.01, 7.01], [-6.027, 9.991, 7.06], [1.966, 6.029, 7.117], [-5.85, 6.054, 7.154], [-2.143, 6.036, 7.195], [-0.044, 10.112, 8.388], [-3.956, 14.222, 8.438], [-3.981, 9.936, 8.407], [-0.059, 1.686, 8.447], [-0.071, 6.034, 8.595], [-4.003, 6.281, 8.778], [-3.939, 12.131, 9.532], [-0.173, 3.696, 9.655], [-4.013, 4.085, 9.822], [0.265, 8.418, 10.068], [-3.922, 15.916, 10.251], [-6.0, 11.75, 10.922], [-4.042, 9.66, 10.996], [0.279, 5.9, 11.302], [-2.122, 12.032, 11.324], [-1.998, 3.613, 11.417], [-1.629, 8.813, 11.82], [-6.109, 8.242, 12.011], [2.617, 6.96, 12.143], [1.209, 9.144, 12.801], [-5.027, 5.922, 12.886], [-4.306, 12.55, 12.909], [0.708, 2.661, 12.938], [-1.306, 6.966, 13.371], [-1.53, 10.632, 13.88], [-2.053, 4.37, 13.996], [-3.745, 15.58, 14.123], [-4.536, 9.111, 14.158], [1.098, 5.97, 14.281], [-0.95, 1.808, 14.976], [-3.324, 6.637, 14.984], [-2.517, 13.051, 14.991], [-5.712, 11.441, 15.022], [-0.059, 8.276, 15.16], [0.8, 10.428, 15.529], [0.043, 3.894, 15.652], [-5.586, 7.12, 15.69], [-4.743, 13.558, 15.716], [-2.361, 8.761, 15.717], [-6.744, 9.44, 16.661], [-1.11, 6.229, 16.693], [-3.513, 11.048, 16.668], [2.127, 7.844, 16.715], [-4.325, 4.633, 16.627], [-1.502, 2.941, 17.701], [-3.881, 7.769, 17.735], [1.726, 4.552, 17.74], [-0.653, 9.396, 17.735], [-3.071, 14.187, 17.761], [-2.629, 5.258, 18.745], [-5.052, 10.08, 18.761], [0.596, 6.859, 18.786], [-1.825, 11.69, 18.754], [-0.217, 0.441, 18.779], [-4.89, 5.782, 19.358], [0.705, 2.564, 19.355], [-1.671, 7.379, 19.36], [-4.093, 12.202, 19.363], [1.534, 8.989, 19.37], [-6.07, 8.082, 20.397], [-0.435, 4.867, 20.386], [-2.848, 9.671, 20.376], [2.813, 6.492, 20.439], [0.386, 11.306, 20.369], [-0.8, 1.583, 21.479], [-3.209, 6.402, 21.44], [-5.638, 11.233, 21.423], [0.017, 8.012, 21.464], [-2.384, 12.862, 21.454]]}, "structure_relaxed_in_r2scan": {"lattice_angstrom": [[4.015, 8.029, 0.0], [-8.029, 8.029, 0.0], [0.642, -3.741, 38.132]], "species": ["Si", "Si", "Si", "Si", "Si", "Si", "Si", "Si", "Si", "Si", "Sc", "Sc", "Sc", "Sc", "Sc", "Sc", "Sc", "Sc", "Sc", "Sc", "As", "As", "As", "As", "As", "As", "Sc", "As", "Al", "Al", "Al", "Al", "Al", "Al", "As", "As", "As", "As", "As", "As", "Ga", "Ga", "Ga", "Ga", "Ga", "Ga", "As", "As", "As", "As", "As", "As", "Al", "Al", "Al", "Al", "Al", "Al", "As", "As", "As", "As", "As", "As", "Ga", "Ga", "Ga", "Ga", "Ga", "Ga", "As", "As", "As", "As", "As", "As", "Al", "Al", "Al", "Al", "Al", "Al", "As", "As", "As", "As", "As", "As", "Ga", "Ga", "Ga", "Ga", "Ga", "Ga", "As", "As", "As", "As", "As", "As", "Al", "Al", "Al", "Al", "Al", "Al", "As", "As", "As", "As", "As", "As", "Ga", "Ga", "Ga", "Ga", "Ga", "As", "Sc", "Sc", "As", "As", "As", "As", "As", "Sc", "Sc", "Sc", "Sc", "Ga", "Sc", "Sc", "Sc", "Sc", "Sc", "Si", "Si", "Si", "Si", "Si", "Si", "Si", "Si", "Si", "Si", "Sc", "Sc", "Sc", "Sc", "Sc", "Sc", "Sc", "Sc", "Sc", "Sc", "Si", "Si", "Si", "Si", "Si", "Si", "Si", "Si", "Si", "Si", "Sc", "Sc", "Sc", "Sc", "Sc", "Sc", "Sc", "Sc", "Sc", "Sc"], "cartesian_positions_angstrom": [[-5.775, 6.011, -15.696], [0.621, 9.254, -15.676], [-5.037, 12.425, -15.668], [-2.581, 7.597, -15.663], [-0.118, 2.826, -15.553], [-4.049, 14.57, -15.179], [-4.847, 8.166, -15.069], [-1.636, 9.74, -15.047], [0.771, 4.995, -15.016], [-2.445, 3.336, -14.968], [-2.858, 12.02, -14.191], [2.785, 8.835, -14.16], [-0.338, 7.277, -14.111], [-3.637, 5.64, -13.951], [-5.89, 10.501, -13.838], [-6.431, 7.161, -13.152], [2.527, 5.758, -13.074], [-3.182, 8.816, -13.017], [-0.733, 4.099, -12.922], [-0.08, 10.438, -12.874], [-1.888, 6.735, -12.058], [-1.747, 12.858, -11.948], [1.198, 7.91, -11.826], [-0.274, 0.459, -11.721], [-5.251, 8.659, -11.302], [1.539, 3.969, -11.299], [-3.82, 11.33, -11.157], [-2.608, 3.699, -11.104], [-1.793, 9.527, -10.235], [-5.908, 6.448, -10.098], [1.821, 6.101, -10.046], [2.12, 9.7, -10.062], [-2.074, 5.72, -9.89], [-6.097, 10.175, -9.64], [-4.023, 14.14, -8.735], [-3.85, 10.192, -8.535], [0.054, 9.844, -8.571], [-0.061, 5.977, -8.487], [-4.061, 6.074, -8.527], [-0.093, 1.994, -8.38], [-0.035, 11.977, -7.195], [-3.95, 12.18, -7.128], [-4.011, 8.08, -7.118], [-4.034, 16.013, -7.077], [-0.046, 7.976, -7.045], [-0.009, 4.017, -7.015], [-1.98, 12.059, -5.679], [-6.023, 8.031, -5.686], [2.051, 4.027, -5.686], [1.99, 8.006, -5.661], [-2.059, 4.016, -5.685], [-2.043, 8.032, -5.65], [-2.007, 10.037, -4.256], [-6.022, 6.022, -4.256], [-6.022, 10.037, -4.256], [2.007, 6.022, -4.256], [2.007, 10.037, -4.256], [-2.007, 6.022, -4.256], [0.0, 10.037, -2.844], [-4.015, 6.022, -2.844], [-4.015, 10.037, -2.844], [-4.015, 14.051, -2.844], [0.0, 2.007, -2.844], [0.0, 6.022, -2.844], [0.0, 12.044, -1.422], [-4.015, 8.029, -1.422], [-4.015, 12.044, -1.422], [0.0, 0.0, -1.422], [0.0, 4.015, -1.422], [0.0, 8.029, -1.422], [-2.007, 12.044, 0.0], [-6.022, 8.029, 0.0], [2.007, 4.015, 0.0], [2.007, 8.029, 0.0], [-2.007, 4.015, 0.0], [-2.007, 8.029, 0.0], [-2.007, 10.037, 1.411], [-6.022, 6.022, 1.411], [-6.022, 10.037, 1.411], [2.007, 6.022, 1.411], [2.007, 10.037, 1.411], [-2.007, 6.022, 1.411], [0.0, 10.037, 2.822], [-4.015, 6.022, 2.822], [-4.015, 10.037, 2.822], [-4.015, 14.051, 2.822], [0.0, 2.007, 2.822], [0.0, 6.022, 2.822], [0.0, 12.044, 4.245], [-4.015, 8.029, 4.245], [-4.015, 12.044, 4.245], [0.0, 0.0, 4.245], [0.0, 4.015, 4.245], [0.0, 8.029, 4.245], [-1.999, 12.075, 5.656], [-6.004, 8.006, 5.65], [1.99, 4.009, 5.696], [1.984, 7.995, 5.644], [-2.003, 4.031, 5.69], [-2.007, 7.973, 5.653], [-2.017, 10.02, 6.978], [1.977, 9.998, 7.031], [-6.027, 9.996, 7.076], [1.95, 6.026, 7.115], [-5.841, 6.033, 7.128], [-2.143, 6.021, 7.184], [-0.04, 10.1, 8.406], [-3.95, 14.21, 8.386], [-3.976, 9.934, 8.384], [-0.05, 1.695, 8.468], [-0.081, 6.045, 8.551], [-4.01, 6.259, 8.743], [-3.938, 12.133, 9.49], [-0.184, 3.732, 9.655], [-4.011, 4.076, 9.834], [0.163, 8.367, 10.061], [-3.866, 15.866, 10.235], [-5.989, 11.759, 10.896], [-4.048, 9.739, 11.007], [0.363, 5.905, 11.298], [-2.136, 12.063, 11.308], [-2.018, 3.626, 11.424], [-1.664, 8.824, 11.826], [-6.11, 8.271, 12.031], [2.658, 7.025, 12.129], [1.202, 9.161, 12.83], [-5.071, 5.934, 12.919], [-4.298, 12.588, 12.916], [0.734, 2.695, 12.955], [-1.265, 6.96, 13.363], [-1.528, 10.647, 13.895], [-2.034, 4.364, 14.012], [-3.737, 15.591, 14.15], [-4.528, 9.115, 14.133], [1.101, 5.95, 14.262], [-0.955, 1.803, 14.976], [-3.298, 6.641, 14.967], [-2.517, 13.056, 14.998], [-5.701, 11.442, 15.028], [-0.069, 8.282, 15.148], [0.788, 10.45, 15.532], [0.053, 3.898, 15.668], [-5.559, 7.149, 15.679], [-4.752, 13.578, 15.712], [-2.376, 8.784, 15.711], [-6.74, 9.46, 16.671], [-1.094, 6.239, 16.703], [-3.511, 11.073, 16.681], [2.101, 7.867, 16.718], [-4.315, 4.668, 16.622], [-1.491, 2.931, 17.704], [-3.863, 7.762, 17.74], [1.739, 4.54, 17.743], [-0.652, 9.384, 17.732], [-3.06, 14.18, 17.747], [-2.623, 5.25, 18.741], [-5.042, 10.076, 18.763], [0.608, 6.847, 18.783], [-1.814, 11.689, 18.747], [-0.214, 0.428, 18.771], [-4.892, 5.795, 19.367], [0.707, 2.567, 19.367], [-1.664, 7.384, 19.373], [-4.087, 12.219, 19.372], [1.533, 9.002, 19.378], [-6.078, 8.098, 20.394], [-0.434, 4.876, 20.386], [-2.839, 9.696, 20.372], [2.808, 6.508, 20.444], [0.375, 11.314, 20.374], [-0.782, 1.561, 21.481], [-3.197, 6.378, 21.436], [-5.62, 11.22, 21.421], [0.038, 7.999, 21.463], [-2.372, 12.833, 21.449]]}}], "notes_on_the_results": {"notes": ["in cells 1 and 2 the two interfaces together are rich in the semiconductor's anions, as the search could choose among a face's endings and add atoms; a real contact with fewer to draw on could have another barrier", "in 1 of its 2 cells the two crystals have mixed, so the interface isn't abrupt: the barrier there is that of the mixed layer found, and not of the contact's own crystal and face, and the interface energy includes the heat of that reaction, as far as this thin cell and short search let it go", "the search could add or remove atoms at the chemical potentials given, as if from a reservoir, and the interface energy includes what that gained; had the two crystals been their only source, with pure elements left over or the alloy's proportions shifted, the same cells would give 1.30 J/m², or less if those elements reacted in turn", "along (001) this ordered alloy is a stack of pure planes, and the search tried only three of each face's four endings, so which parent compound's layer meets the contact, and a surplus of up to a plane, may come from that limit or from only a slight preference"]}, "run_times": ["structure search with the learned potential PET-MAD, 5 runs (112 to 182 atoms): 451 to 955 s each on 16 vCPUs (AMD EPYC, Intel Xeon).", "r²SCAN relaxation in our DFT code, 2 runs (175 to 177 atoms): 179 to 253 s each on 16 vCPUs (AMD EPYC).", "r²SCAN single point in our DFT code (177 atoms): 648 s on 16 vCPUs (AMD EPYC).", "r²SCAN single point in our DFT code (175 atoms): 480 s on 60 vCPUs (Intel Xeon)."]}